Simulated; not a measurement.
{"formula": "Ba3CaRhO6", "space_group": "R-3c", "property": "dielectric response", "method": {"name": "PBEsol+U (U = 3.5 eV on Rh) perturbation theory, at 0 K, in its magnetic order and averaged over that order's domains", "program": "dft", "known_error": "In our tests of PBEsol on magnetic insulators, nearly all with a U, the electronic permittivity was typically 17% above the measured one (17 crystals, whose mean errors ran from 5 to 40%), and the static one typically 15% off, mostly too high, and at worst by about 43% (19, many measured at room temperature), but no tested crystal had a moment on a 4d or 5d metal."}, "notes": ["The indices and the reflectance, at normal incidence, hold well below the gap and above the vibrations, and the polarisability is by Clausius and Mossotti's relation. A single permittivity is a mean over directions, and the single index and the reflectance follow from the mean electronic permittivity. The principal indices are listed lowest first, and the birefringence is their spread.", "Tensors have x along a and y in the plane of a and b, and a Born tensor is that of the atom at its site's listed position, with a row for each direction of the field.", "The listed frequencies are harmonic, at Γ and transverse, with each degenerate set given once. Stability away from Γ wasn't calculated.", "The remaining notes are on the crystal's structure and ground state.", "r²SCAN can choose the wrong magnetic order, or give one to a crystal that really has none."], "caution": "Some of these results are doubtful; see the notes after them.", "values": {"static_permittivity": 16.7, "electronic_permittivity": 5.83, "ionic_permittivity": 10.9, "refractive_index": 2.41, "principal_refractive_indices": [2.392, 2.392, 2.459], "birefringence": 0.067, "reflectance_below_the_gap": 0.172, "electronic_polarisability_Å3_per_formula_unit": 25.4, "static_permittivity_tensor": [[16.8, 0, 0], [0, 16.8, 0], [0, 0, 16.6]], "electronic_permittivity_tensor": [[5.72, 0, 0], [0, 5.72, 0], [0, 0, 6.05]], "born_charges_e": [{"site": "Ba", "mean": 2.91, "tensor": [[2.93, 0, 0], [0, 3.26, 0.62], [0, 0.52, 2.55]]}, {"site": "Ca", "mean": 2.25, "tensor": [[1.42, 0, 0], [0, 1.42, 0], [0, 0, 3.92]]}, {"site": "Rh", "mean": 3.12, "tensor": [[3.06, -0.04, 0], [0.04, 3.06, 0], [0, 0, 3.24]]}, {"site": "O", "mean": -2.35, "tensor": [[-1.99, 0.46, -0.35], [0.39, -2.6, 0.75], [-0.34, 0.69, -2.47]]}], "infrared_active_frequencies_cm-1": [89, 92, 120, 123, 153, 161, 222, 246, 290, 316, 334, 348, 383, 389, 441, 443, 482], "permittivity_that_each_adds": [0.01, 0.01, 1.23, 0.23, 3.81, 1.41, 0.0, 0.02, 1.16, 0.24, 0.12, 0.0, 0.15, 0.72, 0.87, 0.38, 0.56], "other_optical_frequencies_cm-1": [88, 89, 90, 105, 122, 126, 127, 184, 187, 192, 198, 245, 245, 269, 284, 329, 354, 376, 419, 451, 459, 471, 475, 531, 552], "highest_polar_longitudinal_frequency_cm-1": 559}, "structure": {"cell": {"a": 10.241, "c": 11.7}, "sites": [["Ba", "18e", 0.3634, 0, 0.25], ["Ca", "6a", 0, 0, 0.25], ["Rh", "6b", 0, 0, 0], ["O", "36f", 0.0186, 0.168, 0.3943]], "relaxed_in": "r²SCAN", "starting_structure": "a guess, made by putting other elements into another crystal's structure, and relaxing or resizing it with learned potentials"}, "ground_state": {"method": "r²SCAN", "program": "dft", "energy_above_hull_meV_per_atom": 0, "magnetic_order": "ferromagnetic", "kind_of_order_is_decided_in_this_method": false}, "notes_on_the_results": {"notes": ["Those differ slightly, which adds to the error of any difference between the runs, and can by itself fail a check.", "In r²SCAN the gap is under 0.3 eV, so the crystal was relaxed again in PBEsol+U, with a U of 3.5 eV on Rh. These results are for that crystal, and the structure that is given is the one from which it began. The new cell is 2.8% smaller, and its gap on the k-mesh is 0.38 eV.", "The k-mesh may be coarse for the vibrations. It wasn't refined further, since a small error in their forces would change the static permittivity by under 4%.", "The least direct gap is only 0.38 eV in PBEsol+U, whose gaps are usually too narrow, so the electronic permittivity and the figures that grow with it may be too large. In our tests r²SCAN's ε∞ was 7% above measurement in GaAs, but 29% in Cu₂O, whose band edge has d states.", "Of the 10.9 that the ions add to the mean permittivity, 3.81 comes from the vibration at 153 cm⁻¹ (kinetic energy 47% Rh, 29% O and 23% Ba), 1.41 from that at 161 cm⁻¹ (36% Rh, 35% Ba and 27% O) and 1.23 from that at 120 cm⁻¹ (38% Ba, 31% Rh, 16% O and 14% Ca). The polar vibrations' mean frequency, weighted by what each adds and taken over inverse squares, is 176 cm⁻¹.", "The lowest optical vibration's kinetic energy is 99% Ba, and the highest one's 100% O.", "With so narrow a gap the electronic permittivity can be far off.", "The structure's symmetry forbids piezoelectricity.", "The remaining notes are on the crystal's structure and ground state.", "The magnetic order is undecided, since the lowest states are too close to rank with confidence.", "A distortion to a lower symmetry strains the crystal by up to 0.7% and shifts atoms by up to 0.04 Å, which is averaged out in the structure that is given.", "Without a U, the gap in r²SCAN of a compound with moments on an open d shell can be several times too narrow.", "The ground state leaves out spin–orbit coupling, which is strong on Rh, and can change or remove the moments, and with them the order and any gap."]}, "run_times": {"this_property": ["PBEsol+U single point, 8 runs (22 atoms, spin-polarised): from 15 s (16 k-points, light settings) to 39 s (32 k-points) on 4 vCPUs (AMD EPYC), summing to 3.3 min.", "PBEsol+U single point (22 atoms, 128 k-points, spin-polarised): 25 s on 16 vCPUs (AMD EPYC).", "PBEsol+U search for the lowest filling of the orbitals, 2 runs (22 atoms, 8 k-points, spin-polarised, light settings): 17 s to 3.3 min each on 4 vCPUs (AMD EPYC).", "PBEsol+U single point, 2 runs (22 atoms, spin-polarised): 37 s (16 k-points, light settings) and 82 s (32 k-points) on 4 vCPUs (AMD EPYC).", "PBEsol+U relaxation, 2 runs (22 atoms, spin-polarised): 27 s (128 k-points, 2 steps) and 31 s (54 k-points, 8 steps) on 16 vCPUs (AMD EPYC).", "PBEsol+U single point with band energies, 2 runs (22 atoms, 128 k-points, spin-polarised): 20 s (bands at 5 k-points) and 40 s (bands at 130 k-points) on 16 vCPUs (AMD EPYC).", "PBEsol+U DFPT Γ-point phonons, permittivity and Born charges with their ground state (22 atoms, 128 k-points, further k-points of its own for the field's response, spin-polarised): 8.9 min on 16 vCPUs (AMD EPYC).", "Together these used 3.6 vCPU-hours."]}}